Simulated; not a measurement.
{"formula": "C8H5FeNO2", "space_group": "P2_12_12_1", "property": "effective masses", "method": {"name": "r²SCAN+rVV10 without spin–orbit coupling or phonons, as the bare bands' conductivity masses, averaged over each edge's carriers at 300 K", "program": "The DFT code and BoltzTraP2 26.3.1"}, "notes": ["A carrier's mass is the harmonic mean over directions.", "The distance to the next band is the least at one k-point, among the states within 0.1 eV of the edge.", "A density-of-states mass gives the effective density of states at 300 K, and can lie under the conductivity mass where a band isn't parabolic.", "Values are capped at 50 mₑ. A heavier mass is only rough, and the interpolation's noise can make it far too light.", "Coordinates of k are in the reciprocal axes of the conventional cell.", "The remaining notes are on the crystal's structure and ground state.", "In a crystal of molecules, the gap in r²SCAN+rVV10 was typically 35 to 45% narrower than by G₀W₀ in our tests."], "values": {"electron_mass_mₑ": 6.7, "electron_masses_by_direction_mₑ": {"along c": 4.5, "along b": 7.2, "along a": 11}, "electron_density_of_states_mass_mₑ": 5.7, "effective_density_of_conduction_states_at_300_K_per_cm3": 3.4e+20, "conduction_bottom_at": "Γ", "distance_to_the_next_conduction_band_eV": 0.0, "hole_mass_mₑ": "over 50", "hole_masses_by_direction_mₑ": {"along a": 46, "along b": "over 50", "along c": "over 50"}, "hole_density_of_states_mass_mₑ": 22, "effective_density_of_valence_states_at_300_K_per_cm3": 2.7e+21, "valence_top_at": "near k = (0.34, 0, 0)", "distance_to_the_next_valence_band_eV": 0.0}, "structure": {"cell": {"a": 5.716, "b": 10.279, "c": 12.794}, "sites": [["N", "4a", 0.1978, 0.0483, 0.1727], ["H", "4a", 0.0275, 0.8949, 0.8394], ["H", "4a", 0.0271, 0.5542, 0.4928], ["H", "4a", 0.0373, 0.4835, 0.9178], ["H", "4a", 0.1366, 0.7449, 0.1818], ["H", "4a", 0.1681, 0.169, 0.4679], ["Fe", "4a", 0.0946, 0.4735, 0.1381], ["C", "4a", 0.007, 0.6326, 0.0434], ["C", "4a", 0.0859, 0.0177, 0.2448], ["C", "4a", 0.1004, 0.8502, 0.3984], ["C", "4a", 0.1191, 0.5347, 0.9819], ["C", "4a", 0.1237, 0.4002, 0.6102], ["C", "4a", 0.1538, 0.4862, 0.5231], ["C", "4a", 0.1682, 0.6731, 0.122], ["C", "4a", 0.2247, 0.6261, 0.7136], ["O", "4a", 0.0994, 0.6862, 0.764], ["O", "4a", 0.2298, 0.7707, 0.4228]], "relaxed_in": "r²SCAN+rVV10", "starting_structure": "a measured one from the Crystallography Open Database"}, "ground_state": {"method": "r²SCAN+rVV10", "program": "dft", "energy_above_hull_meV_per_atom": 319, "magnetic_order": "none"}, "notes_on_the_results": {"notes": ["Holes, whose edge lies at a point near k = (0.34, 0, 0): 46.1 mₑ along a, 51 along b and 54 along c, with a harmonic mean of 50. Their density-of-states mass, with all bands and valleys, is 22.4 mₑ. At the edge's own wavevector, the next band lies 0.03 eV lower. Among the states within 0.1 eV of the edge, that vertical distance falls to zero.", "The remaining notes are on the crystal's structure and ground state.", "Its volume ends 5% smaller than in the measured structure from which it began. The calculation leaves out thermal and zero-point expansion."], "on_the_method": {"known_error": "We have no test on crystals of molecules or on bands as narrow as its electrons' and holes', whose masses depend strongly on the functional, and whose real carriers often hop as small polarons."}}, "run_times": {"this_property": ["r²SCAN+rVV10 single point with band energies, 6 runs (68 atoms, 16 k-points): from 18 s (bands at 1 k-point) to 6.1 min (bands at 320 k-points) on 16 vCPUs (Intel Xeon), summing to 17 min.", "BoltzTraP2, band interpolation and Boltzmann transport (68 atoms, 16 bands, 169 irreducible k-points): 4 s on 4 vCPUs (Intel Xeon).", "Together these used 4.4 vCPU-hours."]}}